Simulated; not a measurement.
{"formula": "Y5ScN6", "space_group": "C2/m", "property": "point defect", "of": {"defect": "Mg on Sc's site"}, "method": {"name": "HSE06 supercell at one k-point, with the atoms held where r²SCAN left them after a search in PBEsol, and corrected for its size", "program": "VASP 6.6.1, with our DFT code for the band gap and the permittivities, and pydefect 0.10.1 for the correction"}, "notes": ["Charges from +1 to −1 were calculated, in a supercell of 60 atoms whose images lie 9.7 Å apart. There, at one mean-value k-point, away from Γ, VASP relaxed ten defect structures with PBEsol, and then, with r²SCAN, the best at each charge that the defect held. A relaxation stops, often at its first step in the second functional, once it is predicted to gain under 4 meV more in the first or 8 meV in the second, and that gain is counted. One that runs out of steps may have up to 50 meV left. The size correction (after Kumagai and Oba) uses a static permittivity of 94 to 135 by axis.", "Only the nearest neighbours are listed, so longer bonds may be left out.", "A shallow level's depth isn't the hybrid's own, since the model takes its mass and permittivity from the study in r²SCAN."], "caution": "Some of these results are doubtful; see the notes after them.", "values": {"host_band_gap_eV": 1.07, "stable_charges": [0, -1], "transition_levels": [{"charges": "0/-1", "above_valence_band_eV": 0.0, "below_conduction_band_eV": 1.07, "kind": "shallow acceptor"}]}, "structure": {"cell": {"a": 5.923, "b": 10.26, "c": 5.92, "beta": 109.47}, "sites": [["Y", "2a", 0, 0, 0], ["Y", "4g", 0, 0.335, 0], ["Y", "4h", 0, 0.1669, 0.5], ["Sc", "2d", 0, 0.5, 0.5], ["N", "4i", 0.2568, 0, 0.7452], ["N", "8j", 0.2443, 0.3375, 0.7455]], "relaxed_in": "r²SCAN", "starting_structure": "a calculated one from the Alexandria database"}, "ground_state": {"method": "r²SCAN", "program": "our DFT code", "energy_above_hull_meV_per_atom": 35, "magnetic_order": "none"}, "notes_on_the_results": {"notes": ["VASP then ran HSE06 on two of the defect's structures and on the perfect cell, with the atoms held. Those are the states that were stable in r²SCAN or might become so, and the hybrid hasn't tested any other charge. The valence-band top is the perfect cell's highest level, moved by r²SCAN's step from its k-point to the true top, and the gap of 1.1 eV is HSE06's by our DFT code.", "As the Fermi level rises through the gap, the defect's charge goes from 0 to −1. (0/−1) is shallow: no deeper state of its hole was found, and a hydrogen-like model with a calculated band mass of 0.53 free-electron masses binds it by under 0.01 eV. No positive state was found to be stable in the gap.", "Counting from the valence-band top, the study from r²SCAN's energies, in the same gap, has (0/−1) shallow, under 0.01 eV from the valence-band top by a hydrogen-like model.", "At a charge of −1, it has 6 N at 2.43 to 2.47 Å, where Sc had 6 N at 2.36 Å.", "In HSE06 some of the charge is in a band at a charge of 0, so that state is left out.", "These further numbers aren't settled. A state at a charge of 0 isn't counted, since some of the charge is in a band. If it is counted, then by HSE06's own states, at 0 and −1, (0/−1) lies 0.16 eV inside the valence band. The energy of so spread a hole depends on the cell. At its one k-point, the perfect crystal's highest filled level lies 0.39 eV below the valence-band top, and the hole gains up to 0.15 eV by exchange with itself.", "The remaining notes are on the crystal's structure and ground state.", "At its size, the gap in r²SCAN is typically 20 to 40% too narrow, by our tests, and can be under half the real one."], "on_the_method": {"known_error": "Only two deep acceptors' levels were checked, which were 0.06 and 0.13 eV deeper than measured."}}, "run_times": {"this_property": ["Our DFT code, r²SCAN single point (12 atoms, 4×4×4 k-mesh): 7 s on 4 vCPUs (AMD EPYC).", "Our DFT code, HSE06 single point with band energies (12 atoms, 100 k-points, bands at 5 k-points): 63 s on 16 vCPUs (AMD EPYC).", "Our DFT code, r²SCAN single point with band energies (12 atoms, 5×5×5 k-mesh, bands at 4 k-points): 13 s on 4 vCPUs (AMD EPYC).", "Our DFT code, r²SCAN DFPT Γ-point phonons, permittivity and Born charges with their ground state (12 atoms, 135 k-points, 525-point k-mesh for the density and further k-points of its own for the field's response): 1.7 min on 16 vCPUs (AMD EPYC).", "pydefect, finite-size charge corrections, 12 runs: 2 to 3 s each on 4 vCPUs (Intel Xeon), summing to 25 s.", "Its runs, timed or not, include those on the perfect crystal, and the semilocal search for the defect's structures."]}}